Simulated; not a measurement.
{"formula": "SrNiSb", "space_group": "C2/m", "property": "Bader charges", "method": {"name": "r²SCAN+rVV10, with Bader's analysis of the density", "program": "our DFT code", "known_error": "In our tests on over 100 crystals, our DFT code's and VASP's mean charges of an element differed by 0.01 e in the median, and by about 0.3 e at most, in perchlorates, where our DFT code's match a calculation with all the electrons."}, "notes": ["A Bader charge is not an oxidation state: in a salt it's usually smaller, and in an alloy it also counts how the atoms share the space.", "Our own script averages the atoms' charges, and gives any maximum of the density on a bond between two like atoms of a non-metal or metalloid to those atoms.", "Electrons between the atoms, as in an electride, count as an atom's unless the density has a maximum there.", "The values leave out spin–orbit coupling."], "caution": "The crystal's structure or ground state is in some doubt; see the notes after the results.", "values": {"mean_charges_e": {"Sr": 1.38, "Ni": -0.45, "Sb": -0.93}, "mean_basin_volumes_Å3": {"Sr": 20.6, "Ni": 17.9, "Sb": 36.7}}, "structure": {"cell": {"a": 12.327, "b": 4.245, "c": 5.876, "beta": 102.18}, "sites": [["Sr", "4i", 0.1118, 0, 0.2986], ["Ni", "4i", 0.215, 0, 0.8895], ["Sb", "4i", 0.3826, 0, 0.2275]], "relaxed_in": "r²SCAN+rVV10", "starting_structure": "a calculated one from the Alexandria database"}, "ground_state": {"method": "r²SCAN+rVV10", "program": "our DFT code", "energy_above_hull_meV_per_atom": 81, "magnetic_order": "none"}, "notes_on_the_results": {"notes": ["The remaining notes are on the crystal's structure and ground state.", "Another structure of this formula, one built by analogy with a form of SrPtSb, in space group P-6m2, lies 7 meV per atom below the crystal."]}, "run_times": {"this_property": ["Our DFT code, r²SCAN+rVV10 single point with Bader charges (6 atoms, 640 k-points): 17 s on 16 vCPUs (AMD EPYC)."]}}